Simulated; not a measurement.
{"formula": "SnGe4O9", "space_group": "C2", "property": "effective masses", "method": {"name": "r²SCAN without spin–orbit coupling or phonons, as the bare bands' conductivity masses, averaged over each edge's carriers at 300 K", "program": "The DFT code and BoltzTraP2 26.3.1", "known_error": "We have no test on bands as narrow as its holes', whose masses depend strongly on the functional, and whose real carriers often hop as small polarons, while in our tests the electrons' masses of 12 semiconductors were 8% off HSE06's."}, "notes": ["A carrier's mass is the harmonic mean over directions.", "The distance to the next band is the least at one k-point, among the states within 0.1 eV of the edge.", "Spin–orbit coupling on its heavy atoms can change the masses markedly.", "Coordinates of k are in the reciprocal axes of the conventional cell.", "The remaining notes are on the crystal's structure and ground state.", "The gap in r²SCAN is typically 20 to 30% too narrow, by our tests."], "structure": {"cell": {"a": 7.385, "b": 11.504, "c": 4.645, "beta": 114.76}, "sites": [["Sn", "2a", 0, 0, 0], ["Ge", "2a", 0, 0.708, 0], ["Ge", "2b", 0, 0.5318, 0.5], ["Ge", "4c", 0.2198, 0.3108, 0.3185], ["O", "2a", 0, 0.2709, 0], ["O", "4c", 0.1059, 0.8385, 0.8445], ["O", "4c", 0.1307, 0.5981, 0.8642], ["O", "4c", 0.1983, 0.4434, 0.4966], ["O", "4c", 0.22, 0.7045, 0.3933]], "relaxed_in": "r²SCAN", "starting_structure": "a calculated one from the Open Quantum Materials Database"}, "values": {"electron_mass_mₑ": 1.5, "electron_masses_by_direction_mₑ": {"along c": 0.75, "normal to the bc plane": 2.4, "along b": 3.2}, "electron_density_of_states_mass_mₑ": 2.8, "effective_density_of_conduction_states_at_300_K_per_cm3": 1.2e+20, "conduction_bottom_at": "near k = (0.21, 0.02, 0.01)", "distance_to_the_next_conduction_band_eV": 1.12, "hole_mass_mₑ": 3.8, "hole_masses_by_direction_mₑ": {"at 5° from the normal to the bc plane": 2.0, "along b": 5.5, "at 5° from c": 11}, "hole_density_of_states_mass_mₑ": 7.0, "effective_density_of_valence_states_at_300_K_per_cm3": 4.6e+20, "valence_top_at": "near k = (0.43, 0, 0.22)", "distance_to_the_next_valence_band_eV": 0.73}, "ground_state": {"method": "r²SCAN", "program": "dft", "energy_above_hull_meV_per_atom": 73, "magnetic_order": "none"}, "run_times": {"this_property": ["r²SCAN single point with band energies, 5 runs (14 atoms, 54 k-points): from 12 s (bands at 97 k-points) to 20 s (bands at 320 k-points) on 16 vCPUs (AMD EPYC), summing to 84 s.", "r²SCAN single point with band energies (14 atoms, 54 k-points, bands at 2 k-points): 14 s on 4 vCPUs (AMD EPYC).", "BoltzTraP2, band interpolation and Boltzmann transport (14 atoms, 2 bands, 600 irreducible k-points): 10 s on 4 vCPUs (AMD EPYC).", "Together these used 24 vCPU-minutes."]}}